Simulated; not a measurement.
{"formula": "C10H11BrN3O3Re", "space_group": "P-1", "property": "effective masses", "method": {"name": "r²SCAN+rVV10 without spin–orbit coupling or phonons, as the bare bands' conductivity masses, averaged over each edge's carriers at 300 K", "program": "The DFT code and BoltzTraP2 26.3.1"}, "notes": ["A carrier's mass is the harmonic mean over directions.", "The distance to the next band is the least at one k-point, among the states within 0.1 eV of the edge.", "A density-of-states mass gives the effective density of states at 300 K, and can lie under the conductivity mass where a band isn't parabolic.", "Spin–orbit coupling on its heavy atoms can change the masses markedly.", "Values are capped at 50 mₑ. A heavier mass is only rough, and the interpolation's noise can make it far too light.", "Coordinates of k are in the reciprocal axes of the conventional cell.", "The remaining notes are on the crystal's structure and ground state.", "In a crystal of molecules, the gap in r²SCAN+rVV10 was typically 35 to 45% narrower than by G₀W₀ in our tests."], "caution": "The crystal's structure or ground state is in some doubt; see the notes after the results.", "structure": {"cell": {"a": 7.287, "b": 8.54, "c": 11.854, "alpha": 100.62, "beta": 106.6, "gamma": 107.41}, "sites": [["Re", "2i", 0.0595, 0.0495, 0.2347], ["C", "2i", 0.0665, 0.1714, 0.8837], ["C", "2i", 0.2195, 0.9555, 0.34], ["C", "2i", 0.2315, 0.4902, 0.6919], ["C", "2i", 0.2323, 0.4579, 0.5648], ["C", "2i", 0.2233, 0.7912, 0.9406], ["C", "2i", 0.2716, 0.1126, 0.1709], ["C", "2i", 0.2406, 0.4628, 0.3791], ["C", "2i", 0.2617, 0.5159, 0.2695], ["C", "2i", 0.2776, 0.5677, 0.4955], ["C", "2i", 0.3432, 0.7251, 0.0237], ["O", "2i", 0.1421, 0.3092, 0.9517], ["O", "2i", 0.3121, 0.8925, 0.3994], ["O", "2i", 0.4019, 0.1461, 0.1311], ["N", "2i", 0.1247, 0.8448, 0.8761], ["N", "2i", 0.175, 0.2985, 0.4915], ["N", "2i", 0.1755, 0.297, 0.3773], ["H", "2i", 0.1287, 0.1866, 0.5124], ["H", "2i", 0.0988, 0.392, 0.6955], ["H", "2i", 0.127, 0.5423, 0.2214], ["H", "2i", 0.2237, 0.6159, 0.721], ["H", "2i", 0.2438, 0.642, 0.0596], ["H", "2i", 0.2742, 0.416, 0.2038], ["H", "2i", 0.3703, 0.4874, 0.757], ["H", "2i", 0.3271, 0.7055, 0.5249], ["H", "2i", 0.3967, 0.6338, 0.2975], ["H", "2i", 0.4118, 0.6515, 0.9756], ["H", "2i", 0.4668, 0.8313, 0.1005], ["Br", "2i", 0.2385, 0.0345, 0.6754]], "relaxed_in": "r²SCAN+rVV10", "starting_structure": "a measured one from the Crystallography Open Database"}, "values": {"electron_mass_mₑ": 5.5, "electron_masses_by_direction_mₑ": {"at 20° from the normal to the bc plane": 2.7, "at 4° from b": 6.2, "at 2° from the normal to the ab plane": "over 50"}, "electron_density_of_states_mass_mₑ": 5.6, "effective_density_of_conduction_states_at_300_K_per_cm3": 3.3e+20, "conduction_bottom_at": "zone-boundary point k = (0, 0.5, −0.5)", "distance_to_the_next_conduction_band_eV": 0.04, "hole_mass_mₑ": 15, "hole_masses_by_direction_mₑ": {"at 16° from [111]": 10, "at 20° from [1−1−1]": 14, "at 23° from [01−1]": 30}, "hole_density_of_states_mass_mₑ": 8.9, "effective_density_of_valence_states_at_300_K_per_cm3": 6.7e+20, "valence_top_at": "zone-boundary point k = (0.5, 0, 0)", "distance_to_the_next_valence_band_eV": 0.0}, "ground_state": {"method": "r²SCAN+rVV10", "program": "dft", "energy_above_hull_meV_per_atom": 209, "magnetic_order": "none"}, "notes_on_the_results": {"notes": ["Electrons, whose edge lies at the zone-boundary point k = (0, 0.5, −0.5): 2.73 mₑ at 20° from the normal to the bc plane, 6.17 at 4° from b and 56 at 2° from the normal to the ab plane, with a harmonic mean of 5.49. Their density-of-states mass, with all bands and valleys, is 5.57 mₑ. At the edge's own wavevector, the next band lies 0.08 eV higher. Among the states within 0.1 eV of the edge, that vertical distance falls to about 0.04 eV.", "The remaining notes are on the crystal's structure and ground state.", "Its volume ends 9% smaller and its cell's a ends 7% shorter than in the measured structure from which it began. The calculation leaves out thermal and zero-point expansion."], "on_the_method": {"known_error": "We have no test on crystals of molecules or on bands as narrow as its electrons' and holes', whose masses depend strongly on the functional, and whose real carriers often hop as small polarons."}}, "run_times": {"this_property": ["r²SCAN+rVV10 single point with band energies, 4 runs (58 atoms, 18 k-points): from 25 s (bands at 50 k-points) to 1.7 min (bands at 320 k-points) on 16 vCPUs (Intel Xeon), summing to 4.6 min.", "BoltzTraP2, band interpolation and Boltzmann transport (58 atoms, 10 bands, 313 irreducible k-points): 3 s on 4 vCPUs (AMD EPYC).", "Together these used 74 vCPU-minutes."]}}